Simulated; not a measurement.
{"formula": "Sr3Al2Si2", "space_group": "Immm", "property": "phonon spectrum", "method": {"name": "harmonic phonons by finite displacements in r²SCAN", "program": "The DFT code for the forces and phonopy 4.13 for the interpolation, with our own scripts for the force constants and sums", "known_error": "In our tests on crystals that r²SCAN makes metals without moments, the entropy at 298 K was typically 2% from the measured one and at worst 13% too low (13 crystals), the highest optical frequency at Γ, without any longitudinal shift, typically 4% and at worst 14% (14), and the zone's boundary wasn't tested."}, "notes": ["The force constants are from frozen waves at 12 distinct wavevectors, on a superlattice that is at least 12 Å across.", "The electrons are smeared by 0.15 eV, which weakens any anomaly that comes from the Fermi surface.", "The sums over the modes are given whether or not the crystal survives to each temperature, and leave out anharmonicity, thermal expansion and the electrons' part.", "The k-points can move a metal's low modes far: in our tests a denser mesh raised one by half in one metal, and made a large imaginary one real in another.", "An instability that the Fermi surface causes between the calculated wavevectors could be missed, as could a weak one to a uniform strain.", "The Debye temperature is that of a Debye spectrum with the same mean frequency, and can lie far from the usual one, which rests on the sound waves.", "The dispersion's lines are in the reciprocal axes of the conventional cell, and run from Γ up to the wave that doubles the primitive cell. A point with * is interpolated, which is least sure for the lowest branches, and can make a real mode imaginary.", "Wavevectors q are in the reciprocal axes of the conventional cell."], "structure": {"cell": {"a": 4.206, "b": 4.85, "c": 19.185}, "sites": [["Sr", "2a", 0, 0, 0], ["Sr", "4j", 0.5, 0, 0.1848], ["Al", "4i", 0, 0, 0.4331], ["Si", "4j", 0.5, 0, 0.3612]], "relaxed_in": "r²SCAN", "starting_structure": "a measured one from the Crystallography Open Database"}, "values": {"has_imaginary_modes": false, "highest_frequency_cm-1": 400, "optical_frequencies_at_gamma_cm-1": [79, 86, 92, 95, 104, 120, 157, 157, 159, 160, 168, 183, 206, 224, 311, 365, 366, 400], "frequencies_at_zone_boundary_cm-1": {"q = (0, 0, 1)": [43, 51, 51, 58, 70, 92, 99, 105, 120, 157, 158, 159, 161, 168, 182, 207, 207, 320, 364, 366, 399], "q = (1/2, 1/2, 0)": [81, 87, 93, 94, 97, 100, 115, 119, 120, 150, 165, 174, 175, 180, 199, 206, 271, 319, 323, 325, 388], "q = (0, 1/2, 1/2)": [82, 82, 85, 87, 91, 96, 105, 114, 125, 128, 155, 158, 173, 183, 183, 185, 210, 310, 364, 367, 396], "q = (1/2, 0, 1/2)": [88, 92, 99, 99, 101, 107, 117, 120, 126, 154, 156, 158, 180, 195, 198, 210, 272, 318, 326, 327, 383]}, "dispersion_cm-1": {"(ζ, 0, 0)": {"ζ = 0": [0, 0, 0, 79, 86, 92, 95, 105, 120, 157, 157, 159, 160, 168, 183, 206, 224, 311, 365, 366, 400], "ζ = 1/4*": [60, 61, 87, 90, 96, 97, 102, 111, 124, 160, 162, 169, 175, 187, 199, 201, 223, 290, 356, 356, 389], "ζ = 1/2": [87, 95, 97, 99, 101, 107, 117, 121, 124, 154, 158, 158, 179, 195, 198, 210, 272, 320, 321, 330, 383], "ζ = 3/4*": [66, 75, 76, 78, 101, 104, 109, 111, 118, 158, 161, 161, 171, 188, 200, 200, 228, 293, 350, 363, 389], "ζ = 1": [43, 51, 51, 58, 70, 92, 99, 105, 120, 157, 158, 159, 161, 168, 182, 207, 207, 320, 364, 366, 399]}, "(0, ζ, 0)": {"ζ = 0": [0, 0, 0, 79, 86, 92, 95, 105, 120, 157, 157, 159, 160, 168, 183, 206, 224, 311, 365, 366, 400], "ζ = 1/4*": [52, 55, 79, 83, 88, 92, 97, 106, 116, 147, 155, 158, 168, 178, 179, 197, 219, 310, 365, 367, 398], "ζ = 1/2": [82, 82, 85, 89, 90, 94, 105, 114, 126, 128, 154, 158, 173, 182, 183, 186, 210, 310, 365, 367, 396], "ζ = 3/4*": [64, 69, 70, 72, 92, 100, 102, 109, 118, 147, 152, 158, 168, 173, 183, 196, 207, 316, 365, 366, 398], "ζ = 1": [43, 51, 51, 58, 70, 92, 99, 105, 120, 157, 158, 159, 161, 168, 182, 207, 207, 320, 364, 366, 399]}, "(0, 0, ζ)": {"ζ = 0": [0, 0, 0, 79, 86, 92, 95, 105, 120, 157, 157, 159, 160, 168, 183, 206, 224, 311, 365, 366, 400], "ζ = 1/4*": [13, 13, 23, 76, 81, 93, 98, 104, 120, 157, 158, 159, 160, 168, 183, 206, 221, 312, 365, 366, 400], "ζ = 1/2": [26, 26, 45, 70, 73, 96, 100, 102, 120, 157, 158, 159, 160, 168, 182, 206, 215, 316, 365, 366, 399], "ζ = 3/4*": [37, 39, 62, 62, 63, 95, 99, 104, 120, 157, 158, 159, 160, 168, 182, 207, 210, 319, 364, 366, 399], "ζ = 1": [43, 51, 51, 58, 70, 92, 99, 105, 120, 157, 158, 159, 161, 168, 182, 207, 207, 320, 364, 366, 399]}}, "density_of_states": {"bin_width_cm-1": 20, "percent_of_modes": [0, 0, 1, 5, 17, 16, 3, 6, 16, 8, 5, 1, 1, 1, 2, 3, 3, 3, 4, 5]}, "mean_frequency_cm-1": 177, "mean_frequency_by_element_cm-1": {"Sr": 104, "Al": 245, "Si": 218}, "debye_temperature_of_the_mean_frequency_K": 339, "widest_gap_cm-1": 17, "branch_groups": [{"branches": 17, "range_cm-1": [0, 273], "kinetic_energy_percent": {"Sr": 53, "Si": 26, "Al": 21}}, {"branches": 3, "range_cm-1": [290, 367], "kinetic_energy_percent": {"Al": 54, "Si": 46}}, {"branches": 1, "range_cm-1": [383, 400], "kinetic_energy_percent": {"Al": 84, "Si": 15}}], "zero_point_energy_meV_per_atom": 32.9, "vibrational_free_energy_meV_per_atom": {"50 K": 32, "100 K": 29, "200 K": 10, "298 K": -20, "600 K": -153, "1000 K": -389}, "vibrational_entropy_J_per_K_mol_atoms": {"50 K": 3.4, "100 K": 11.4, "200 K": 24.4, "298 K": 33.3, "600 K": 50.0, "1000 K": 62.6}, "isochoric_heat_capacity_J_per_K_mol_atoms": {"50 K": 7.5, "100 K": 15.5, "200 K": 21.4, "298 K": 23.2, "600 K": 24.5, "1000 K": 24.8}, "isochoric_specific_heat_at_298_K_J_per_g_K": 0.435, "mean_on_site_force_constant_N_per_m": {"Sr": 60, "Al": 111, "Si": 90}, "rms_displacement_along_one_axis_at_298_K_Å": {"Sr": 0.101, "Al": 0.097, "Si": 0.098}, "rms_displacement_along_one_axis_at_0_K_Å": {"Sr": 0.045, "Al": 0.056, "Si": 0.057}, "rms_displacement_by_axis_at_298_K_Å": {"Sr": {"a": 0.1, "b": 0.1, "c": 0.102}, "Al": {"a": 0.088, "b": 0.114, "c": 0.087}, "Si": {"a": 0.083, "b": 0.112, "c": 0.097}}}, "ground_state": {"method": "r²SCAN", "program": "dft", "energy_above_hull_meV_per_atom": 0, "magnetic_order": "none"}, "notes_on_the_results": {"notes": ["The zone's boundary is listed only where a wave doubles the cell. The softest mode there has 66% of its kinetic energy on Sr, 17% on Al and 16% on Si, and moves the atoms mostly along a. Sr moves furthest."]}, "run_times": {"this_property": ["r²SCAN single point (7 atoms, 512 k-points): 33 s on 4 vCPUs (AMD EPYC).", "r²SCAN single point, 72 runs: from 17 s (7 atoms, 512 k-points) to 1.7 min (28 atoms, 128 k-points) on 16 vCPUs, summing to 61 min.", "phonopy, phonon spectrum and thermal properties from given force constants (7 atoms): 2 s on 4 vCPUs (AMD EPYC).", "phonopy, phonon density of states from given force constants (7 atoms): 2 s on 4 vCPUs (AMD EPYC).", "phonopy, phonon dispersion from given force constants (7 atoms): 2 s on 4 vCPUs (AMD EPYC).", "Together these used 16 vCPU-hours."]}}